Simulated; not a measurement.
{"formula": "Nb3MoGa", "space_group": "Imma", "property": "relaxed structure and formation energy", "method": {"name": "r²SCAN", "program": "dft", "known_error": "On alloys and other crystals with few anions or none in our tests, it missed measured formation enthalpies by 0.05 eV per atom and volumes by 1.5% on average. Its competing phases and elements may have used any of our builds. Put on one zero, their energies agreed within 0.13 meV per atom in nine of ten, but about one magnetic run in fifty ended in another state."}, "notes": ["A learned potential took the relaxation's first steps, and DFT finished it. No distortion of lower symmetry was looked for, except any that an order of spins or orbitals brings, so the crystal may be unstable against one.", "The hull is built from a list of measured and predicted phases of these elements, in the same method. Most of those were relaxed by a learned potential and then loosely by DFT, which in a few left the potential's cell as it was.", "In our tests the cohesive energies of 22 transition metals missed by 0.4 eV per atom on average, and a compound carries its elements' errors in proportion.", "The states at the Fermi level are averaged over about 0.1 eV.", "A label such as Nb1 counts that element's sites, in the structure's order.", "The formation energy is relative to bcc Nb, bcc Mo and α-Ga.", "Our list of phases has no other structure of this formula, so none was compared."], "structure": {"cell": {"a": 4.731, "b": 15.029, "c": 9.483}, "sites": [["Nb", "8h", 0, 0.0507, 0.1276], ["Nb", "8h", 0, 0.1538, 0.8725], ["Nb", "8h", 0, 0.1546, 0.3776], ["Mo", "8h", 0, 0.0543, 0.6235], ["Ga", "4e", 0, 0.25, 0.1249], ["Ga", "4e", 0, 0.25, 0.6249]], "relaxed_in": "r²SCAN", "before_relaxation": {"source": "a calculated one from the Alexandria database", "space_group": "Imma", "cell": {"a": 4.754, "b": 15.146, "c": 9.528}, "sites": [["Nb", "8h", 0, 0.0508, 0.1274], ["Nb", "8h", 0, 0.1535, 0.8723], ["Nb", "8h", 0, 0.1541, 0.3778], ["Mo", "8h", 0, 0.0543, 0.6236], ["Ga", "4e", 0, 0.25, 0.1252], ["Ga", "4e", 0, 0.25, 0.6249]]}}, "values": {"formation_energy_eV_per_atom": -0.178, "energy_above_hull_meV_per_atom": 105, "cohesive_energy_eV_per_atom": 5.73, "band_gap_eV": 0.0, "states_at_fermi_level_per_eV_per_atom": 0.57, "unenhanced_sommerfeld_coefficient_mJ_per_K2_per_mol_of_atoms": 1.35, "density_g_per_cm3": 8.76, "volume_Å3_per_atom": 16.86, "magnetic_order": "none", "dimensions_of_bonding": 3, "is_polar": false, "nearest_neighbours_Å": {"Nb–Ga": 2.75, "Nb–Mo": 2.78, "Nb–Nb": 2.83}, "neighbours": {"Nb1": "8 Nb at 2.83 to 3.31 Å, 5 Mo (3 at 2.84 and 2 at 3.36 Å) and 1 Ga at 2.99 Å", "Nb2": "4 Ga (1 at 2.76, 2 at 2.77 and 1 at 2.80 Å), 3 Mo (1 at 2.79 and 2 at 2.80 Å) and 7 Nb at 2.87 to 3.35 Å", "Nb3": "4 Ga (1 at 2.75, 2 at 2.77 and 1 at 2.79 Å), 2 Mo at 2.78 and 3.14 Å and 8 Nb (4 at 2.83 to 2.87 and 4 at 3.35 to 3.38 Å)", "Mo": "10 Nb at 2.78 to 3.36 Å, 3 Mo (1 at 2.86 and 2 at 3.37 Å) and 1 Ga at 2.94 Å", "Ga1": "10 Nb at 2.77 to 2.99 Å", "Ga2": "8 Nb (2 at 2.75, 2 at 2.76 and 4 at 2.77 Å) and 2 Mo at 2.94 Å"}, "shortest_distances_of_other_pairs_Å": {"Ga–Ga": 3.35}, "lowest_mixture_of_other_formulas": [{"formula": "Nb3Ga2", "space_group": "P4/mbm", "share_of_atoms": 0.5, "formation_energy_eV_per_atom": -0.449, "structure_is_from": "the Materials Project"}, {"formula": "Nb3Mo2", "space_group": "I4/mmm", "share_of_atoms": 0.5, "formation_energy_eV_per_atom": -0.117, "structure_is_from": "Alexandria"}], "energy_above_that_mixture_meV_per_atom": 105}, "notes_on_the_results": {"notes": ["No lower state came from starting with parallel or opposed spins."]}, "run_times": {"relaxation_and_ground_state": ["The learned potential PET-MAD, first guess at the structure, which DFT may not use (20 atoms): 9 s on 4 vCPUs (Intel Xeon).", "r²SCAN single point, 2 runs (20 atoms): 10 s (96 k-points, light settings) and 16 s (45 k-points, spin-polarised) on 4 vCPUs (AMD EPYC).", "r²SCAN single point, 9 runs (20 atoms): from 6 s (96 k-points, spin-polarised, light settings) to 26 s (288 k-points) on 16 vCPUs, summing to 1.8 min.", "r²SCAN relaxation (20 atoms, 135 k-points, 6 steps): 26 s on 16 vCPUs (Intel Xeon).", "r²SCAN single point with band energies (20 atoms, 135 k-points, bands at 148 k-points): 25 s on 16 vCPUs (Intel Xeon).", "Together these used 44 vCPU-minutes."]}}